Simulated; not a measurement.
{"formula": "Ti2AlN", "space_group": "P6_3/mmc", "property": "pair of antisites", "of": {"defect": "Al and Ti on each other's sites", "charge": 0}, "method": {"name": "r²SCAN supercell, relaxed in a fixed cell", "program": "dft", "known_error": "It wasn't checked against measurement; in seven tests a larger cell changed it by up to 0.34 eV, and may change it by more where the two atoms aren't neighbours or leave their sites."}, "notes": ["Two nearby atoms of unlike elements, from among Al and Ti, were exchanged in a supercell of 96 atoms that repeats every 10.3 Å, and all atoms were relaxed in the fixed cell."], "values": {"energy_to_exchange_two_nearby_atoms_eV": 2.58}, "structure": {"cell": {"a": 2.977, "c": 13.607}, "sites": [["Ti", "4f", "1/3", "2/3", 0.5857], ["Al", "2c", "1/3", "2/3", 0.25], ["N", "2a", 0, 0, 0]], "relaxed_in": "r²SCAN", "starting_structure": "a calculated one from the Materials Project"}, "ground_state": {"method": "r²SCAN", "program": "dft", "energy_above_hull_meV_per_atom": 0, "magnetic_order": "none"}, "notes_on_the_results": {"notes": ["The pair is Al–Ti (2.82 Å), whose exchange takes 2.58 eV.", "The mean distance to the atoms that were nearest to each site goes from 2.90 to 2.89 Å with Ti on Al's site and from 2.08 to 2.06 Å with Al on Ti's site.", "The exchanged atoms' moments: Ti +0.4 μB, against +0.0 on its own site. Each is counted in a sphere whose size follows the atom's shortest bond, so part of a change can come from that. It has a moment of 0.67 μB.", "A learned potential (PET-OMat) gave DFT its first guess, and found no other low minimum by pushing the atoms around this pair, leaving aside any in which it goes back."]}, "run_times": {"this_property": ["The learned potential PET-OMat, relaxations of a supercell with an antisite pair (96 atoms, 1 defect position): 30 s on 16 vCPUs (AMD EPYC).", "r²SCAN relaxation in a fixed cell, 3 runs (96 atoms, 18 k-points): from 6.3 min (6 steps) to 21 min (spin-polarised, 3 steps) on 16 vCPUs (AMD EPYC), summing to 34 min.", "r²SCAN single point (96 atoms, 18 k-points, spin-polarised): 5.0 min on 16 vCPUs (AMD EPYC).", "r²SCAN single point, 2 runs (8 atoms): 5 s (216 k-points) and 13 s (2,160 k-points) on 4 vCPUs (AMD EPYC).", "r²SCAN single point (96 atoms, 180 k-points, spin-polarised): 47 min on 32 vCPUs (AMD EPYC).", "Together these used 36 vCPU-hours.", "Its runs, timed or not, include those on the perfect crystal."]}}